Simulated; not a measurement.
{"formula": "BaAg2GeS4", "space_group": "I222", "property": "piezoelectric response", "method": {"name": "r²SCAN, from the Berry phases and stresses of strained cells, the Born charges and the vibrations at Γ, at 0 K", "program": "dft", "known_error": "In our tests of r²SCAN on three crystals like wurtzite, d₃₃ was 2 to 20% from the measured one, and a soft crystal's coefficients, or those whose electrons' and atoms' parts largely cancel, can be much further off."}, "notes": ["The coefficients are the independent ones of one domain, in Voigt's notation, with x along a and y in the plane of a and b. e is for a held strain, and d for a free crystal. Both change sign in the inverted crystal.", "The remaining notes are on the crystal's structure and ground state.", "r²SCAN puts Cu's and Ag's filled d levels too high, so such a compound's gap is typically 0.6 to 1.1 eV too narrow, and can close."], "caution": "Some of these results are doubtful; see the notes after them.", "structure": {"cell": {"a": 6.743, "b": 7.038, "c": 8.059}, "sites": [["Ag", "4i", 0, 0, 0.3063], ["Ba", "2b", 0.5, 0, 0], ["Ge", "2d", 0, 0.5, 0], ["S", "8k", 0.1896, 0.315, 0.1577]], "relaxed_in": "r²SCAN", "starting_structure": "a calculated one from the Open Quantum Materials Database"}, "values": {"largest_longitudinal_e_C_per_m2": 0.01, "largest_longitudinal_d_pC_per_N": 0.4, "largest_shear_d_pC_per_N": 8.4, "size_of_hydrostatic_d_pC_per_N": 0.0, "largest_longitudinal_g_mV_m_per_N": 3.6, "largest_thickness_coupling_k2_percent": 0.0, "largest_shear_thickness_coupling_k2_percent": 0.2, "largest_clamped_film_e31f_C_per_m2": 0.16, "largest_harvesting_figure_GPa": 0.19, "e_C_per_m2": {"e14": 0.07, "e25": -0.16, "e36": 0.06}, "d_pC_per_N": {"d14": 4.1, "d25": -8.4, "d36": 2.3}, "elastic_constants_GPa": {"C11": 104, "C12": 42.7, "C13": 34.0, "C22": 49.9, "C23": 25.4, "C33": 54.7, "C44": 16.8, "C55": 18.6, "C66": 23.4}}, "ground_state": {"method": "r²SCAN", "program": "dft", "energy_above_hull_meV_per_atom": 0, "magnetic_order": "none"}, "notes_on_the_results": {"notes": ["The longitudinal e is largest in size along (x, y, z) = (0.58, 0.58, 0.58), at −0.01 C/m². Of that, +0.34 comes from the electrons with the atoms held, and −0.35 from the atoms' shifts.", "A plate's most nearly longitudinal thickness vibration has a coupling k² of under 0.1%, however the plate is cut. A shear thickness vibration's k² is up to 0.2%, with the normal along (x, y, z) = (0.59, 0.47, 0.66). Its motion is along (x, y, z) = (−0.30, 0.90, −0.31), with an e of 0.06 C/m² in size and a stiffness at zero field of 15.8 GPa. The static permittivity along that normal is 11.2.", "In a film that its substrate holds in the plane, the transverse coefficient e₃₁,f, which is the charge on its faces for a stretch in the plane, is up to 0.16 C/m² in size, with the film's normal along b. With that normal, e₃₁,f is −0.16 C/m² for a stretch along (x, y, z) = (0.71, 0.00, 0.71), against +0.16 for one across that. Of the −0.16, +0.28 comes from the electrons with the atoms held, and −0.44 from the atoms' shifts. The harvesting figure e₃₁,f²/ε is up to 0.19 GPa, with the normal along b, where the film's relative permittivity is 14.6.", "In size, the largest longitudinal d is 0.4 pC/N, along (x, y, z) = (0.58, 0.58, 0.58). The largest voltage coefficient g of a plate with electrodes on its faces, which is d over the free crystal's permittivity, both along its normal, is 3.6 mV m/N, along (x, y, z) = (0.59, 0.53, 0.60). The largest shear coefficient of any cut is 8.4 pC/N in size, with the field along b, and the shear in the plane normal to the field. The crystal isn't polar, so an equal pressure on all sides gives no polarisation.", "The electrons' and the atoms' parts largely cancel, so e and the figures that follow from it are rough."]}, "run_times": {"this_property": ["r²SCAN DFPT Γ-point phonons, permittivity and Born charges with their ground state (8 atoms, 5×5×5 k-mesh, further k-points of its own for the field's response): 88 s on 16 vCPUs (Intel Xeon).", "r²SCAN single point with Berry-phase polarisation, 7 runs (8 atoms, 6×6×6 k-mesh): 32 to 86 s each on 4 vCPUs (Intel Xeon), summing to 8.8 min.", "Together these used 58 vCPU-minutes."]}}